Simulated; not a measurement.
{"formula": "Ni2TiGa", "space_group": "P6_3/mmc", "property": "Bader charges", "method": {"name": "r²SCAN, with Bader's analysis of the density", "program": "our DFT code", "known_error": "In our tests on over 100 crystals, our DFT code's and VASP's mean charges of an element differed by 0.01 e in the median, and by about 0.3 e at most, in perchlorates, where our DFT code's match a calculation with all the electrons."}, "notes": ["A Bader charge is not an oxidation state: in a salt it's usually smaller, and in an alloy it also counts how the atoms share the space.", "Our own script averages the atoms' charges, and gives any maximum of the density on a bond between two like atoms of a non-metal or metalloid to those atoms.", "Electrons between the atoms, as in an electride, count as an atom's unless the density has a maximum there."], "values": {"mean_charges_e": {"Ni": -0.7, "Ti": 1.39, "Ga": 0.01}, "mean_basin_volumes_Å3": {"Ni": 13.6, "Ti": 10.1, "Ga": 14.7}}, "structure": {"cell": {"a": 4.084, "c": 7.19}, "sites": [["Ni", "4f", "1/3", "2/3", 0.587], ["Ti", "2a", 0, 0, 0], ["Ga", "2c", "1/3", "2/3", 0.25]], "relaxed_in": "r²SCAN", "starting_structure": "a calculated one from the Open Quantum Materials Database"}, "ground_state": {"method": "r²SCAN", "program": "our DFT code", "energy_above_hull_meV_per_atom": 81, "magnetic_order": "none"}, "notes_on_the_results": {"notes": ["The remaining notes are on the crystal's structure and ground state.", "The crystal lies 81 meV per atom above another structure of this formula, a measured one (COD 1522461) in space group Fm-3m."]}, "run_times": {"this_property": ["Our DFT code, r²SCAN single point with Bader charges (8 atoms, 1,008 k-points): 26 s on 4 vCPUs (Intel Xeon)."]}}